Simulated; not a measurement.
{"formula": "Pb12Ta9O20F29", "space_group": "I4/m", "property": "refractive index and optical absorption", "method": {"name": "r²SCAN by independent particles, moved to HSE06's gap, without excitons, local fields, phonons or spin–orbit coupling", "program": "dft", "known_error": "In our tests on 54 crystals with direct gaps over 1.2 eV, it missed the refractive index measured below the gap by 3% on average, while Abbe numbers were about a quarter too high, and absorption near the edge was often only half the measured."}, "notes": ["If p, d or f levels of Pb form a band edge, spin–orbit coupling mixes them, which can brighten a weak or forbidden transition, though not one that parity forbids, and can shrink the spread between polarisations.", "The onsets share the error of HSE06's gap. In our tests on 35 oxides of early transition metals to which it gave over 4 eV, HSE06's gap was always wider than the measured one, mostly an edge of absorption, by 1.0 eV on average.", "In our tests on five halides of Tl or Pb, HSE06's gap with the coupling was 0.4 to 1.0 eV narrower than the measured one.", "Coordinates of k are in the reciprocal axes of the conventional cell.", "The remaining notes are on the crystal's structure and ground state.", "In a wide-gap oxide of Ti, V, Nb, Ta, Mo or W, the gap in r²SCAN is typically 0 to 15% below the measured edge of absorption, by our tests.", "With spin–orbit coupling a gap in r²SCAN is usually too narrow, so it needn't be nearer the real one than the gap without."], "caution": "Some of these results are doubtful; see the notes after them.", "structure": {"cell": {"a": 22.905, "c": 3.894}, "sites": [["Pb", "8h", 0.1025, 0.4557, 0], ["Pb", "8h", 0.2101, 0.6017, 0], ["Pb", "8h", 0.2541, 0.3279, 0], ["Ta", "2a", 0, 0, 0], ["Ta", "8h", 0.0267, 0.7665, 0], ["Ta", "8h", 0.1019, 0.1307, 0], ["O", "8h", 0.0479, 0.198, 0], ["O", "8h", 0.0437, 0.0719, 0], ["O", "8h", 0.076, 0.8313, 0], ["O", "8h", 0.2543, 0.4716, 0], ["O", "8h", 0.363, 0.6085, 0], ["F", "2b", 0, 0, 0.5], ["F", "8h", 0.0044, 0.4359, 0], ["F", "8h", 0.0185, 0.3118, 0], ["F", "8h", 0.0991, 0.7134, 0], ["F", "8h", 0.1133, 0.5765, 0], ["F", "8h", 0.1472, 0.3298, 0], ["F", "8h", 0.1672, 0.194, 0], ["F", "8h", 0.2246, 0.714, 0]], "relaxed_in": "r²SCAN", "starting_structure": "a measured one from the Crystallography Open Database"}, "values": {"refractive_index_at_long_wavelengths": 1.93, "electronic_permittivity": 3.73, "refractive_index_at_589_nm": 1.97, "refractive_index_at_589_nm_by_polarisation": {"across c": 1.95, "along c": 2.01}, "birefringence_at_long_wavelengths": 0.051, "birefringence_at_589_nm": 0.059, "abbe_number": 31, "onset_of_direct_absorption_at_1_per_μm_eV": 4.79, "onset_above_band_gap_eV": 0.73, "onset_of_direct_absorption_at_10_per_μm_eV": 5.13, "direct_absorption_at_589_nm_per_μm": 0, "efficiency_of_an_ideal_solar_cell_0.5_μm_thick_by_direct_absorption_percent": 0.0}, "ground_state": {"method": "r²SCAN", "program": "dft", "energy_above_hull_meV_per_atom": 0, "magnetic_order": "none"}, "notes_on_the_results": {"notes": ["Every transition is moved up by 1.00 eV, which makes the least direct gap 4.59 eV, as in HSE06. The band gap in HSE06 is 4.06 eV, and without phonons nothing is absorbed between the two.", "The transition across r²SCAN's least direct gap, at the zone-boundary point k = (0.5, 0.5, 0.5), is forbidden or nearly so: its Kane energy 2|p|²/m is under 0.01 eV. The first transition at that point whose mean Kane energy is 1 eV or more lies 1.75 eV higher.", "Some polarisation reaches 1 per μm at 4.76 eV, and at 4.93 eV all of them do, a spread of 0.17 eV. By axis, it is first reached at 4.93 eV across c and 4.76 eV along c.", "Up to 12 eV, the mean ε₂, smoothed by 0.1 eV, has peaks of 4.7 at 6.7 eV and 6.4 at 7.5 eV.", "Spin–orbit coupling, which is left out, narrows the least direct gap by 0.10 eV, and may move the onsets by as much.", "The remaining notes are on the crystal's structure and ground state.", "The ground state's band edges weren't searched for again with spin–orbit coupling, so its gap with that may be too wide."]}, "run_times": {"this_property": ["HSE06 single point with band energies (70 atoms, 5 k-points, bands at 4 k-points): 62 s on 32 vCPUs (Intel Xeon).", "r²SCAN single point with independent-particle optics (70 atoms, 20 k-points, 10-point k-mesh for the optics, 563 bands, k·p interpolation between the k-points): 2.6 min on 16 vCPUs (AMD EPYC).", "r²SCAN single point with independent-particle optics (70 atoms, 20 k-points, 1 k-point for the optics, 167 empty bands): 57 s on 16 vCPUs (AMD EPYC).", "Together these used 91 vCPU-minutes."]}}